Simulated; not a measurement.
{"formula": "CaVO3", "space_group": "C2/c", "property": "Bader charges", "method": {"name": "r²SCAN+U (U = 1 eV on V), with Bader's analysis of the density", "program": "our DFT code", "known_error": "In our tests on over 100 crystals, our DFT code's and VASP's mean charges of an element differed by 0.01 e in the median, and by about 0.3 e at most, in perchlorates, where our DFT code's match a calculation with all the electrons."}, "notes": ["Sites are numbered by element in the order of the structure's list, and are given only where an element's atoms differ by 0.05 e or more.", "A Bader charge is not an oxidation state: in a salt it's usually smaller, and in an alloy it also counts how the atoms share the space.", "Our own script averages the atoms' charges, and gives any maximum of the density on a bond between two like atoms of a non-metal or metalloid to those atoms.", "The remaining notes are on the crystal's structure and ground state.", "r²SCAN+U can choose the wrong magnetic order, or give one to a crystal that really has none.", "A U can give moments to a compound with one d electron that really has none, as it does the metal SrVO₃, and VO₂, whose ions really pair.", "With a U, an order of the d orbitals can distort a crystal far more than it really does."], "caution": "The crystal's structure or ground state is in some doubt; see the notes after the results.", "values": {"mean_charges_e": {"Ca": 1.61, "V": 2.21, "O": -1.28}, "charges_of_unlike_sites_e": {"O1": -1.33, "O2": -1.25}, "mean_basin_volumes_Å3": {"Ca": 11.3, "V": 6.6, "O": 12.0}}, "structure": {"cell": {"a": 9.388, "b": 5.236, "c": 5.263, "beta": 123.71}, "sites": [["Ca", "4e", 0, 0.2429, 0.25], ["V", "4c", 0.25, 0.25, 0], ["O", "4e", 0, 0.7801, 0.25], ["O", "8f", 0.2373, 0.4538, 0.6771]], "relaxed_in": "r²SCAN+U (U = 1 eV on V)", "starting_structure": "a calculated one from the Open Quantum Materials Database"}, "ground_state": {"method": "r²SCAN+U", "program": "our DFT code", "energy_above_hull_meV_per_atom": 12, "magnetic_order": "antiferromagnetic"}, "notes_on_the_results": {"notes": ["The remaining notes are on the crystal's structure and ground state.", "The crystal's relaxation began in space group R-3c with 10 atoms in the primitive cell, and didn't keep that symmetry.", "The crystal lies 12 meV per atom above another structure of this formula, one from the Materials Project in space group P2_1/c."]}, "run_times": {"this_property": ["Our DFT code, r²SCAN+U single point with Bader charges (20 atoms, 400 k-points, spin-polarised): 50 s on 16 vCPUs (AMD EPYC)."]}}